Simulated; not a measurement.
{"formula": "Sr2OTe", "space_group": "P4/nmm", "property": "Seebeck coefficient against doping and temperature", "of": {"carriers": "holes"}, "method": {"name": "Boltzmann equation at a constant relaxation time, on r²SCAN's bands with spin–orbit coupling and without rVV10", "program": "The DFT code and BoltzTraP2 26.3.1", "known_error": "In our only tests with gaps over 1 eV in r²SCAN, on three oxides and TiCoSb, whose gaps reach 2.2 eV, it fell short of all 14 measured coefficients, typically by a third. Our checks add no k-points between the lines that a note describes, so a value can occasionally be off by several times what they show, above all where many bands cross near an edge, as in a supercell."}, "notes": ["Each mass is that of one parabolic band with as many holes and the same conductivity or Seebeck coefficient.", "The values without an axis are for grains of all orientations side by side.", "While one sign of carrier conducts, the coefficient depends on how the relaxation time changes with energy, and not on its length. The second set of values has scattering in proportion to the density of states, which in doped crystals missed measurements by more, nearly always falling short, and sometimes had the wrong sign.", "The highest power factor is sought among the dopings of 10¹⁷ to 10²¹ per cm³ that give the coefficient the carriers' own sign, and leave the Fermi level within 0.5 eV of the gap.", "Doping only moves the Fermi level in the static crystal's bands, which is crude at 10²¹ per cm³. Phonon drag and polarons are left out, and whether the crystal can be so doped or so heated isn't calculated.", "The remaining notes are on the crystal's structure and ground state.", "The gap in r²SCAN+rVV10 is typically 20 to 30% too narrow, by our tests.", "With spin–orbit coupling a gap in r²SCAN+rVV10 is usually too narrow, so it needn't be nearer the real one than the gap without."], "structure": {"origin_choice": 2, "cell": {"a": 4.76, "c": 9.461}, "sites": [["Sr", "2a", 0.75, 0.25, 0], ["Sr", "2c", 0.25, 0.25, 0.3312], ["O", "2c", 0.25, 0.25, 0.0826], ["Te", "2c", 0.25, 0.25, 0.6928]], "relaxed_in": "r²SCAN+rVV10", "starting_structure": "a calculated one, made by putting other elements into a structure from the Materials Project or the Crystallography Open Database and relaxing it with the learned potential PET-OMat"}, "values": {"net_doping_per_cm3": [1e+18, 1e+19, 1e+20, 1e+21], "seebeck_coefficient_microvolt_per_K": {"300 K": [524, 330, 166, 48], "600 K": [641, 443, 253, 96], "900 K": [701, 503, 308, 136]}, "seebeck_coefficient_with_scattering_by_density_of_states_microvolt_per_K": {"300 K": [436, null, 91, 22], "600 K": [556, 360, 178, 48], "900 K": [623, 425, 234, 75]}, "seebeck_coefficient_by_axis_microvolt_per_K": {"a": {"300 K": [564, 371, 200, 48], "600 K": [666, 468, 273, 101], "900 K": [718, 520, 323, 144]}, "c": {"300 K": [504, 310, 143, 48], "600 K": [621, 424, 236, 91], "900 K": [686, 488, 294, 127]}}, "conductivity_over_relaxation_time_1e18_per_ohm_m_s": {"300 K": [0.033, 0.33, 3.0, 24], "600 K": [0.028, 0.28, 2.7, 23], "900 K": [0.025, 0.25, 2.5, 21]}, "conductivity_over_relaxation_time_by_axis_1e18_per_ohm_m_s": {"a": {"300 K": [0.016, 0.17, 1.8, 19], "600 K": [0.019, 0.19, 1.9, 18], "900 K": [0.018, 0.18, 1.8, 17]}, "c": {"300 K": [0.066, 0.65, 5.4, 35], "600 K": [0.048, 0.47, 4.4, 33], "900 K": [0.039, 0.39, 3.7, 30]}}, "fermi_level_below_the_valence_band_top_eV": {"300 K": [-0.09, -0.02, 0.05, 0.22], "600 K": [-0.24, -0.12, 0.01, 0.2], "900 K": [-0.43, -0.25, -0.06, 0.17]}, "conductivity_mass_in_electron_masses": {"300 K": [0.85, 0.86, 0.93, 1.2], "600 K": [0.99, 1.0, 1.0, 1.2], "900 K": [1.1, 1.1, 1.1, 1.3]}, "seebeck_mass_in_electron_masses": {"300 K": [1.3, 1.3, 1.5, 1.6], "600 K": [1.6, 1.6, 1.6, 1.7], "900 K": [1.7, 1.7, 1.7, 1.8]}, "highest_power_factor_over_relaxation_time_1e10_W_per_m_K2_s": {"300 K": 9.4, "600 K": 24, "900 K": 39}, "doping_at_that_power_factor_per_cm3": {"300 K": 2e+20, "600 K": 4e+20, "900 K": 8e+20}, "seebeck_coefficient_at_that_power_factor_microvolt_per_K": {"300 K": 118, "600 K": 147, "900 K": 150}, "gap_of_these_bands_eV": 2.19}, "ground_state": {"method": "r²SCAN+rVV10", "program": "dft", "energy_above_hull_meV_per_atom": 1, "magnetic_order": "none"}, "notes_on_the_results": {"notes": ["The bands have a gap of 2.19 eV, against a gap of 2.35 eV without spin–orbit coupling.", "Within 0.3 eV of their top, the valence bands have maxima at Γ (one valley) and at Γ (one valley, 0.07 eV lower).", "The sums count the calculated bands' states within 1.2 eV of the band edges, with BoltzTraP2's limit on the Fermi function's argument (fd._FD_XMAX) set to 60. For the second set, our script finds the mean squared velocity at each energy in bins of 0.005 meV, on up to eight randomly shifted k-meshes.", "BoltzTraP2 interpolated the bands from 401 k-points that symmetry leaves distinct, and misses further points near the edges by about 1 meV. The crystal's lattice planes lie up to 9.5 Å apart, so each k-point near a band edge was put on a line of 12 across the zone, at right angles to those planes. As a check, the sums were repeated with lines of half as many, and with a Fourier series that is smoother from one line to the next, each time with other random shifts. That changes the given tables of Seebeck coefficients and conductivities by 4% or less, with a coefficient's size taken as at least 86 μV/K and at most 500. Any that it changes by over 5%, or doesn't give, is null, as is an axis's coefficient wherever its conductivity is. So is any mass or power factor that rests on one, or itself changes by over 10%, or whose best doping isn't settled."]}, "run_times": {"this_property": ["r²SCAN single point, 2 runs (8 atoms): 8 s (75 k-points) and 10 s (192 k-points) on 4 vCPUs (AMD EPYC).", "r²SCAN single point with band energies, 2 runs (8 atoms, 75 k-points): 7 s (bands at 3 k-points) and 12 s (bands at 45 k-points) on 4 vCPUs (AMD EPYC).", "r²SCAN+SOC single point with band energies, 3 runs (8 atoms, 75 k-points): from 12 s (bands at 46 k-points) to 21 s (bands at 30 k-points) on 16 vCPUs (AMD EPYC), summing to 46 s.", "r²SCAN+SOC single point with band energies, 2 runs (8 atoms, 75 k-points): 93 s (bands at 146 k-points) and 2.0 min (bands at 145 k-points) on 4 vCPUs (Intel Xeon).", "BoltzTraP2, band interpolation and Boltzmann transport, 3 runs (8 atoms, 8 bands): from 10 s (401 irreducible k-points) to 12 s (271 irreducible k-points) on 4 vCPUs (AMD EPYC), summing to 34 s.", "BoltzTraP2, band interpolation and search for valleys (8 atoms, 8 bands, 116 irreducible k-points): 3 s on 4 vCPUs (Intel Xeon).", "Together these used 32 vCPU-minutes."]}}